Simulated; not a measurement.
{"formula": "C8H19N3O2SSn2", "space_group": "P-1", "property": "relaxed structure and formation energy", "method": {"name": "r²SCAN+rVV10", "program": "dft", "known_error": "On molecular and organic crystals with hydrogen in our tests, none with a Hubbard U, it put 14 formation energies 0.1 eV per atom below their measured enthalpies, and made volumes 5% too small, on average. Its competing phases and elements may have used any of our builds. Put on one zero, their energies agreed within 0.13 meV per atom in nine of ten, but about one magnetic run in fifty ended in another state."}, "notes": ["The values with spin–orbit coupling rest on a further run, with no atom moved. All the others leave it out.", "The hull is built from a list of measured and predicted phases of these elements, in the same method. Most of those were relaxed by a learned potential and then loosely by DFT, which in a few left the potential's cell as it was.", "The formation energy leaves out zero-point energy, which matters with so much hydrogen.", "The cohesive energy is relative to free atoms, and not to free molecules.", "An organic compound can lie far above the hull and still keep, since its bonds change only over high barriers.", "The groups are judged by their atoms' distances, and leave out bonds to metals.", "A label such as N1 counts that element's sites, in the structure's order.", "Our list of phases has no other structure of this formula, so none was compared.", "In a crystal of molecules, the gap in r²SCAN+rVV10 was typically 35 to 45% narrower than by G₀W₀ in our tests."], "values": {"formation_energy_eV_per_atom": -0.222, "energy_above_hull_meV_per_atom": 192, "cohesive_energy_eV_per_atom": 4.11, "band_gap_eV": 3.61, "gap_is_direct": true, "least_direct_gap_eV": 3.61, "density_g_per_cm3": 2.12, "volume_Å3_per_atom": 10.28, "magnetic_order": "none", "formation_energy_with_spin_orbit_eV_per_atom": -0.221, "band_gap_with_spin_orbit_eV": 3.61, "least_direct_gap_with_spin_orbit_eV": 3.61, "covalent_groups_of_non_metals_per_formula_unit": {"C3H4N3S": 1, "CH3": 4, "CH3O": 1}, "dimensions_of_bonding": 0, "is_polar": false, "nearest_neighbours_Å": {"H–C": 1.08, "N–C": 1.31, "C–O": 1.41, "C–S": 1.69, "Sn–O": 2.03}, "neighbours": {"N1": "1 C at 1.31 Å, 1 N at 1.37 Å (C–N–N 106°) and 1 Sn at 2.70 Å", "N2": "3 C (1 at 1.36, 1 at 1.38 and 1 at 1.45 Å)", "N3": "1 C at 1.34 Å, 1 N at 1.37 Å (C–N–N 110°) and 1 Sn at 2.26 Å", "H1, H2, H3, H4, H5, H6, H7, H8, H9, H10, H11, H12, H13, H14, H15, H16, H17, H18 and H19": "1 C at 1.08 to 1.10 Å", "Sn1": "3 O (1 at 2.09, 1 at 2.10 and 1 at 2.23 Å), 2 C at 2.12 and 2.13 Å and 1 N at 2.70 Å", "Sn2": "2 O at 2.03 and 2.18 Å, 2 C at 2.12 and 2.13 Å and 1 N at 2.26 Å [distorted SnO₂C₂N trigonal bipyramid]", "C1": "1 H at 1.08 Å and 2 N at 1.31 and 1.36 Å (N–C–N 111°)", "C2, C3, C6 and C8": "3 H at 1.09 Å and 1 Sn at 2.12 to 2.13 Å", "C4": "3 H at 1.09 Å and 1 N at 1.45 Å", "C5": "2 N at 1.34 and 1.38 Å (106° apart) and 1 S at 1.69 Å", "C7": "3 H at 1.10 Å and 1 O at 1.41 Å", "O1": "3 Sn (1 at 2.03, 1 at 2.09 and 1 at 2.10 Å)", "O2": "1 C at 1.41 Å and 2 Sn at 2.18 and 2.23 Å", "S": "1 C at 1.69 Å"}, "shortest_distances_of_other_pairs_Å": {"Sn–Sn": 3.34}, "lowest_mixture_of_other_formulas": [{"formula": "CH4", "space_group": "I-43m", "share_of_atoms": 0.357, "formation_energy_eV_per_atom": -0.258, "structure_is_from": "the Materials Project"}, {"formula": "NH3", "space_group": "P2_13", "share_of_atoms": 0.343, "formation_energy_eV_per_atom": -0.365, "structure_is_from": "the Materials Project"}, {"formula": "C", "share_of_atoms": 0.157}, {"formula": "SnO2", "space_group": "P4_2/mnm", "share_of_atoms": 0.086, "formation_energy_eV_per_atom": -1.953, "structure_is_from": "the Materials Project"}, {"formula": "SnS", "space_group": "Pnma", "share_of_atoms": 0.057, "formation_energy_eV_per_atom": -0.522, "structure_is_from": "the Materials Project"}], "energy_above_that_mixture_meV_per_atom": 192}, "structure": {"cell": {"a": 7.402, "b": 9.032, "c": 11.692, "alpha": 72.9, "beta": 77.09, "gamma": 77.96}, "sites": [["N", "2i", 0.0996, 0.3507, 0.2584], ["N", "2i", 0.1718, 0.5003, 0.0746], ["N", "2i", 0.2046, 0.259, 0.1846], ["H", "2i", 0.0257, 0.0298, 0.8418], ["H", "2i", 0.006, 0.5961, 0.2199], ["H", "2i", 0.0985, 0.3994, 0.5328], ["H", "2i", 0.0633, 0.7246, 0.9845], ["H", "2i", 0.1508, 0.0367, 0.031], ["H", "2i", 0.1526, 0.2076, 0.6268], ["H", "2i", 0.1721, 0.8354, 0.1131], ["H", "2i", 0.194, 0.6007, 0.8902], ["H", "2i", 0.2746, 0.2616, 0.4732], ["H", "2i", 0.2481, 0.7932, 0.6972], ["H", "2i", 0.3143, 0.6835, 0.9664], ["H", "2i", 0.3155, 0.6115, 0.6582], ["H", "2i", 0.3709, 0.534, 0.4434], ["H", "2i", 0.3546, 0.1119, 0.7894], ["H", "2i", 0.4054, 0.5764, 0.2827], ["H", "2i", 0.4141, 0.7794, 0.5624], ["H", "2i", 0.3946, 0.9032, 0.8289], ["H", "2i", 0.4199, 0.0103, 0.6724], ["H", "2i", 0.4593, 0.3478, 0.6466], ["Sn", "2i", 0.0646, 0.8064, 0.522], ["Sn", "2i", 0.274, 0.9945, 0.24], ["C", "2i", 0.0824, 0.4945, 0.1902], ["C", "2i", 0.1236, 0.9552, 0.12], ["C", "2i", 0.1413, 0.2761, 0.5341], ["C", "2i", 0.1865, 0.637, 0.9723], ["C", "2i", 0.2509, 0.3488, 0.0715], ["C", "2i", 0.2888, 0.7382, 0.622], ["C", "2i", 0.4003, 0.6252, 0.359], ["C", "2i", 0.4371, 0.0087, 0.763], ["O", "2i", 0.1051, 0.0214, 0.3971], ["O", "2i", 0.2616, 0.7587, 0.3575], ["S", "2i", 0.3752, 0.2908, 0.9484]], "relaxed_in": "r²SCAN+rVV10", "before_relaxation": {"source": "a measured one from the Crystallography Open Database", "space_group": "P-1", "cell": {"a": 7.369, "b": 9.346, "c": 11.993, "alpha": 71.68, "beta": 76.78, "gamma": 77.12}, "sites": [["N", "2i", 0.0919, 0.3459, 0.2562], ["N", "2i", 0.1766, 0.4907, 0.0752], ["N", "2i", 0.1895, 0.2541, 0.1829], ["H", "2i", 0.0127, 0.0542, 0.8327], ["H", "2i", 0.0304, 0.5738, 0.2148], ["H", "2i", 0.0956, 0.3838, 0.5117], ["H", "2i", 0.0967, 0.7079, 0.9845], ["H", "2i", 0.1209, 0.0349, 0.0535], ["H", "2i", 0.1462, 0.2231, 0.6068], ["H", "2i", 0.1797, 0.8555, 0.1112], ["H", "2i", 0.2136, 0.6025, 0.9011], ["H", "2i", 0.2556, 0.2537, 0.472], ["H", "2i", 0.2568, 0.7827, 0.6912], ["H", "2i", 0.3207, 0.6599, 0.9769], ["H", "2i", 0.3288, 0.6351, 0.6427], ["H", "2i", 0.355, 0.5504, 0.4196], ["H", "2i", 0.3709, 0.0928, 0.7934], ["H", "2i", 0.4054, 0.619, 0.2782], ["H", "2i", 0.406, 0.7915, 0.5701], ["H", "2i", 0.4074, 0.9099, 0.8329], ["H", "2i", 0.4192, 0.0014, 0.6948], ["H", "2i", 0.4777, 0.351, 0.6364], ["Sn", "2i", 0.072, 0.8134, 0.5218], ["Sn", "2i", 0.2647, 0.9992, 0.2417], ["C", "2i", 0.0881, 0.486, 0.1883], ["C", "2i", 0.1186, 0.9526, 0.1282], ["C", "2i", 0.1339, 0.2734, 0.5232], ["C", "2i", 0.2042, 0.6263, 0.9764], ["C", "2i", 0.2412, 0.3426, 0.0731], ["C", "2i", 0.2959, 0.7468, 0.6196], ["C", "2i", 0.3975, 0.6372, 0.3554], ["C", "2i", 0.4441, 0.0013, 0.7716], ["O", "2i", 0.1002, 0.0223, 0.3972], ["O", "2i", 0.2679, 0.7715, 0.3624], ["S", "2i", 0.3595, 0.283, 0.9519]]}}, "measured": ["Measured at 100 K: a = 7.369 Å, b = 9.346 Å, c = 11.993 Å, α = 71.68°, β = 76.78° and γ = 77.12° (Najafi et al., Acta Crystallographica E, 2011; COD 2229292). The relaxed volume is 4.4% smaller. In the measured cell, the relaxed fractional coordinates put every atom but H within 0.17 Å of its measured place, and every H within 0.39 Å. A measured place of H is often rough, above all where it was found with X-rays, which hardly see H and put it too near the atom that it is bonded to."], "notes_on_the_results": {"notes": ["DFT reaches this structure both by itself and after a learned potential has taken the relaxation's first steps. No distortion of lower symmetry was looked for, except any that an order of spins or orbitals brings, so the crystal may be unstable against one.", "Through its 1 N and 3 O, Sn1 shares edges with 2 Sn, and a corner with 1 Sn (Sn–O–Sn 142°). Through its 1 N and 2 O, Sn2 shares an edge with 1 Sn, and a corner with 1 Sn (Sn–O–Sn 142°). That count leaves out C and S.", "The strongest bonds, judged by their lengths, form separate Sn₄C₁₆O₄N₆H₃₈S₂ groups, and the shortest contact between those is H–H at 2.14 Å. Between atoms other than H it is N–C at 3.36 Å.", "The formation energy is relative to N₂ molecules, H₂ molecules, grey Sn, graphite, O₂ molecules and orthorhombic S₈.", "No moments survive from a start with parallel spins.", "The band gap is direct, at Γ. The valence bands are as high at the zone-boundary point k = (0, 0, 0.5), to within 0.01 eV. Here k is in the reciprocal axes of the conventional cell."]}, "run_times": {"relaxation_and_ground_state": ["The learned potential PET-MAD, first guess at the structure, which DFT may not use (70 atoms): 72 s on 4 vCPUs (AMD EPYC).", "r²SCAN+rVV10 single point, 3 runs (70 atoms): from 10 s (12 k-points) to 32 s (18 k-points, spin-polarised) on 16 vCPUs, summing to 64 s.", "r²SCAN+rVV10 relaxation, 5 runs (70 atoms): from 15 s (18 k-points, 2 steps) to 59 s (12 k-points, 15 steps) on 16 vCPUs, summing to 2.9 min.", "r²SCAN+rVV10 single point with band energies, 2 runs (70 atoms, 18 k-points): 20 s (bands at 29 k-points) and 67 s (bands at 95 k-points) on 16 vCPUs (Intel Xeon).", "r²SCAN+rVV10+SOC single point with band energies (70 atoms, 12 k-points, bands at 14 k-points): 44 s on 16 vCPUs (AMD EPYC).", "Together these used 1.7 vCPU-hours."]}}